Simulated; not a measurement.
{"material": "YPd₃ on GaN(000-1)", "family": "contacts to nitride semiconductors", "design": {"semiconductor": "GaN", "face": "(000-1)", "contact": "YPd3"}, "name": "YPd₃ on GaN(000-1)", "semiconductor": "GaN", "semiconductor_face": "(000-1)", "contact": "YPd3", "contact_structure": "relaxed from COD 1522384", "contact_space_group": "Pm-3m", "spin": "none, so any magnetic order is left out", "terminating_element": null, "segregated_element": null, "method": "Periodic cells of alternating semiconductor and contact, each with two interfaces and its own orientation of the contact, which takes the strain. The learned potential PET-MAD chose each cell's endings and arrangement. Our DFT code then relaxed all but the semiconductor's middle in r²SCAN (PAW, 480 eV). A barrier joins r²SCAN's Fermi level to the bulk's HSE06 band edges through the electrostatic potential in that middle, with spin–orbit coupling in the valence edge. It is the named face's, and the interface energy is the mean of that face's and the opposite one's. The interface energy is against the bulk semiconductor and the strained contact, whose strain energy is the learned potential's, at the chemical potentials given, which are in the middle of any range that is left free, and against the pure element for any added atoms. That with no reservoir has each cell at the potentials that favour it least, of those that the two crystals allow. A relaxation has settled once its forces are under 0.12 eV/Å and the next step promises under 0.03 eV, or once they are under 0.35 eV/Å and two steps have gained under 0.03 eV.", "check_against_measurements": {"summary": "This method failed its comparison with measurements on such contacts. Against published electron barriers of 13 contacts on GaN and AlN, it was 1.16 eV off (root mean square), though studies of n-type and p-type layers differ by more than that among themselves. Within one study, the difference between two contacts was 1.00 eV off, which is worse than the 0.42 eV of predicting none. AlGaN₂, BN, most compounds and interface energies are unchecked. That comparison came before the search was made to favour stoichiometric faces, and a rerun of most of its cases was still worse than predicting none. The calculated gaps of GaN and AlN are 3.15 and 5.61 eV, against a measured 3.43 (Liu et al., MRS Proceedings) and 6.02 (Physical Review B 82, 075208, 2010). So these values are this method's, and aren't known to be a real contact's.", "properties": {}}, "notes": ["with one cell, the barrier is that of the arrangement found, and another search could give a different one", "on this polar face the barrier is rough, as the potential's slope in the semiconductor's middle is followed in a straight line to the face", "every interface is clean and at 0 K; the search lets the outer 3 to 4 Å of each crystal mix, which for a reactive metal can take up most or all of the contact, as that may be only 11 Å thick", "the search is short and can miss the lowest arrangement, and the barriers have no image lowering or band bending", "the k-mesh is shifted to leave out the zone's centre, so states at a band's very edge aren't sampled; a negative barrier means that the Fermi level lies in the band, and its size is rough", "VASP supplied the band edges' small steps from the k-mesh to the true extrema, and the spin–orbit shift", "in choosing the cells, any more or less N than a stoichiometric face has was priced at whichever end of the semiconductor's range of chemical potentials favours it least", "the search could add or remove outer atoms, so the element that meets the contact needn't be the one that usually ends this face"], "electron_barrier_eV": 1.37, "hole_barrier_eV": 1.79, "hse06_band_gap_eV": 3.15, "interface_energy_J_per_m2": 1.15, "interface_energy_with_no_reservoir_J_per_m2": 1.52, "values_are": "means over the cells", "cells_without_a_result": 0, "barrier_standard_error_eV": 0.27, "barrier_standard_error_is": "from the 0.27 eV by which such a contact's cells usually scatter", "chemical_potentials_against_the_elements_eV": {"Ga": -0.65, "N": -0.65, "Y": -1.81, "Pd": -0.6}, "cells": [{"contact_face": "(111)", "contact_strains_percent": [-4.6, -4.6], "area_angstrom2": 26.4, "formula": "Ga27N27Pd16Y6", "electron_barrier_eV": 1.37, "hole_barrier_eV": 1.79, "interface_energy_J_per_m2": 1.15, "rough_electron_barrier_at_the_opposite_face_eV": 1.45, "k_mesh": [6, 6, 1], "largest_force_eV_per_angstrom": 0.092, "relaxation_settled": true, "thickest_mixed_layer_angstrom": 0.0, "contact_atoms": 22, "contact_atoms_over_3.6_angstrom_from_the_semiconductors": 16, "structure_from_the_learned_potential": {"lattice_angstrom": [[4.783, 2.761, 0.0], [-4.783, 2.761, 0.0], [-0.024, -1.899, 37.741]], "species": ["Pd", "Pd", "Pd", "Y", "Pd", "Pd", "Pd", "Y", "N", "Ga", "Ga", "Ga", "N", "N", "Ga", "Ga", "Ga", "N", "N", "N", "Ga", "Ga", "Ga", "N", "N", "N", "Ga", "Ga", "Ga", "N", "N", "N", "Ga", "Ga", "Ga", "N", "N", "N", "Ga", "Ga", "Ga", "N", "N", "N", "Ga", "Ga", "Ga", "N", "N", "N", "Ga", "Ga", "Ga", "N", "N", "N", "Ga", "Ga", "Ga", "N", "N", "N", "Y", "Pd", "Y", "Pd", "Pd", "Pd", "Pd", "Pd", "Y", "Pd", "Pd", "Pd", "Y", "Pd"], "cartesian_positions_angstrom": [[2.398, 2.299, -15.639], [0.001, 0.926, -15.643], [-2.395, 2.296, -15.642], [0.001, 3.68, -15.597], [1.628, 3.673, -13.13], [3.974, 2.331, -13.131], [-0.819, 2.273, -13.13], [-3.188, 3.678, -13.221], [1.596, 0.917, -10.229], [-0.064, 5.463, -10.715], [-1.51, 2.728, -10.711], [1.582, 2.844, -10.712], [3.191, 3.678, -10.007], [0.002, 3.678, -9.97], [-1.594, 0.917, -8.062], [0.0, 3.678, -8.044], [1.594, 0.917, -8.149], [1.597, 2.738, -7.467], [4.797, 2.77, -7.466], [-1.613, 2.764, -7.468], [-1.602, 2.764, -5.502], [0.007, 0.004, -5.501], [1.597, 2.752, -5.502], [-3.189, 3.68, -4.868], [3.189, 3.681, -4.88], [0.0, 3.679, -4.884], [-3.188, 3.682, -2.917], [3.188, 3.682, -2.917], [0.0, 3.682, -2.917], [-1.594, 2.761, -2.277], [0.0, 0.0, -2.277], [1.594, 2.761, -2.277], [-1.594, 2.761, -0.32], [0.0, 0.0, -0.32], [1.594, 2.761, -0.32], [-3.188, 3.682, 0.32], [3.188, 3.682, 0.32], [0.0, 3.682, 0.32], [-3.188, 3.682, 2.277], [3.188, 3.682, 2.277], [0.0, 3.682, 2.277], [-1.594, 2.761, 2.917], [0.0, 0.0, 2.917], [1.594, 2.761, 2.917], [-1.593, 2.764, 4.866], [0.001, 0.003, 4.865], [1.594, 2.764, 4.867], [-3.187, 3.683, 5.51], [3.188, 3.683, 5.508], [-0.001, 3.686, 5.508], [3.189, 3.679, 7.456], [-0.006, 3.691, 7.457], [1.6, 0.925, 7.459], [1.583, 2.769, 8.09], [-1.59, 2.754, 8.099], [0.005, 0.01, 8.101], [1.528, 2.79, 10.03], [-1.588, 2.685, 10.042], [0.06, 0.051, 10.049], [-3.134, 3.704, 10.736], [-0.039, 3.722, 10.751], [3.173, 3.629, 10.756], [3.158, 1.824, 12.284], [1.509, 4.447, 12.597], [-0.01, 1.81, 14.454], [-2.407, 3.17, 14.793], [-0.036, 4.568, 14.84], [2.384, 3.162, 14.851], [1.556, 1.784, 17.168], [3.975, 3.187, 17.185], [1.574, 4.549, 17.263], [-0.808, 3.152, 17.167], [-1.611, 1.784, 19.673], [0.772, 3.159, 19.67], [-1.617, 4.542, 19.597], [-4.01, 3.168, 19.675]]}, "structure_relaxed_in_r2scan": {"lattice_angstrom": [[4.783, 2.761, 0.0], [-4.783, 2.761, 0.0], [-0.027, -1.89, 37.775]], "species": ["Pd", "Pd", "Pd", "Y", "Pd", "Pd", "Pd", "Y", "N", "Ga", "Ga", "Ga", "N", "N", "Ga", "Ga", "Ga", "N", "N", "N", "Ga", "Ga", "Ga", "N", "N", "N", "Ga", "Ga", "Ga", "N", "N", "N", "Ga", "Ga", "Ga", "N", "N", "N", "Ga", "Ga", "Ga", "N", "N", "N", "Ga", "Ga", "Ga", "N", "N", "N", "Ga", "Ga", "Ga", "N", "N", "N", "Ga", "Ga", "Ga", "N", "N", "N", "Y", "Pd", "Y", "Pd", "Pd", "Pd", "Pd", "Pd", "Y", "Pd", "Pd", "Pd", "Y", "Pd"], "cartesian_positions_angstrom": [[2.391, 2.295, -15.646], [-0.005, 0.922, -15.641], [-2.402, 2.294, -15.647], [-0.006, 3.678, -15.611], [1.628, 3.669, -13.137], [3.976, 2.333, -13.132], [-0.823, 2.274, -13.134], [-3.189, 3.68, -13.233], [1.594, 0.92, -10.214], [-0.078, 5.469, -10.736], [-1.51, 2.719, -10.738], [1.588, 2.854, -10.74], [3.188, 3.681, -9.987], [0.0, 3.681, -9.977], [-1.594, 0.92, -8.067], [0.0, 3.681, -8.062], [1.594, 0.92, -8.17], [1.595, 2.739, -7.458], [4.801, 2.772, -7.458], [-1.614, 2.771, -7.458], [-1.604, 2.766, -5.508], [0.009, 0.006, -5.508], [1.595, 2.75, -5.508], [-3.189, 3.682, -4.856], [3.188, 3.682, -4.873], [-0.0, 3.682, -4.874], [-3.188, 3.682, -2.917], [3.188, 3.682, -2.917], [0.0, 3.682, -2.917], [-1.594, 2.761, -2.277], [0.0, 0.0, -2.277], [1.594, 2.761, -2.277], [-1.594, 2.761, -0.32], [0.0, 0.0, -0.32], [1.594, 2.761, -0.32], [-3.188, 3.682, 0.32], [3.188, 3.682, 0.32], [0.0, 3.682, 0.32], [-3.188, 3.682, 2.277], [3.188, 3.682, 2.277], [0.0, 3.682, 2.277], [-1.594, 2.761, 2.917], [0.0, 0.0, 2.917], [1.594, 2.761, 2.917], [-1.592, 2.761, 4.87], [0.002, 0.002, 4.87], [1.595, 2.762, 4.871], [-3.185, 3.683, 5.506], [3.19, 3.681, 5.504], [-0.0, 3.684, 5.504], [3.192, 3.678, 7.459], [-0.002, 3.688, 7.459], [1.603, 0.923, 7.461], [1.588, 2.767, 8.084], [-1.587, 2.753, 8.092], [0.01, 0.008, 8.092], [1.534, 2.787, 10.036], [-1.582, 2.688, 10.047], [0.059, 0.046, 10.051], [-3.129, 3.702, 10.718], [-0.034, 3.723, 10.732], [3.177, 3.625, 10.731], [3.156, 1.827, 12.309], [1.5, 4.456, 12.612], [-0.02, 1.796, 14.67], [-2.421, 3.153, 14.786], [-0.04, 4.557, 14.834], [2.366, 3.162, 14.846], [1.56, 1.785, 17.206], [3.958, 3.179, 17.211], [1.562, 4.552, 17.296], [-0.825, 3.163, 17.194], [-1.617, 1.786, 19.689], [0.772, 3.163, 19.691], [-1.615, 4.547, 19.642], [-4.009, 3.17, 19.697]]}}], "notes_on_the_results": {"notes": ["the search could add or remove atoms at the chemical potentials given, as if from a reservoir, and the interface energy includes what that gained; had the two crystals been their only source, with pure elements left over, the same cells would give 1.52 J/m², or less if those elements reacted in turn"]}, "run_times": ["structure search with the learned potential PET-MAD, 2 runs (76 to 201 atoms): 515 to 1,190 s each on 16 vCPUs (AMD EPYC).", "r²SCAN relaxation in our DFT code (76 atoms): 199 s on 16 vCPUs (AMD EPYC).", "r²SCAN single point in our DFT code (76 atoms): 163 s on 16 vCPUs (AMD EPYC)."]}